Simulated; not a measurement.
{"formula": "CuGeO3", "space_group": "Pmma", "property": "electric field gradients and quadrupole couplings", "method": {"name": "r²SCAN+rVV10", "program": "our DFT code", "known_error": "In our tests on 74 crystals, none a known magnet or with a U, 83 quadrupole couplings lay typically 10% from the measured ones, but small ones can be far off, and in four salts with nearly degenerate d orbitals Fe's Mössbauer splittings were mostly 1.6 to 3 times too large."}, "notes": ["The gradients are for atoms at rest. Vzz is the tensor's principal value of largest size. A coupling is the size of eQVzz/h, for the isotope's tabulated quadrupole moment Q (Stone, IAEA, INDC(NDS)-0833, 2021). A site's number counts its element's sites in the structure's order.", "The gradients are those of the magnetic state, whose order, uneven filling of the orbitals or slight distortion can give a site a gradient or an asymmetry that the structure's symmetry forbids. Where it makes a site's atoms differ, the largest is given. An NQR line leaves out the hyperfine field of that order, which would split it.", "The remaining notes are on the crystal's structure and ground state.", "Without a U, the gap in r²SCAN+rVV10 of a compound with moments on an open d shell can be several times too narrow.", "r²SCAN+rVV10 can choose the wrong magnetic order, or give one to a crystal that really has none."], "caution": "Some of these results are doubtful; see the notes after them.", "structure": {"cell": {"a": 8.23, "b": 2.947, "c": 4.819}, "sites": [["Cu", "2a", 0, 0, 0], ["Ge", "2f", 0.25, 0.5, 0.4337], ["O", "2e", 0.25, 0, 0.6403], ["O", "4j", 0.0776, 0.5, 0.2222]], "relaxed_in": "r²SCAN+rVV10", "starting_structure": "a measured one from the Crystallography Open Database"}, "values": {"sites": {"Cu": {"Vzz_1e21_V_per_m2": -11.7, "asymmetry": 0.16, "Vzz_axis": "at 87° to its shortest bond (to O)", "isotope": "63Cu", "quadrupole_coupling_size_MHz": 62.1, "highest_NQR_line_MHz": 31.2}, "Ge": {"Vzz_1e21_V_per_m2": -3.67, "asymmetry": 0.14, "isotope": "73Ge", "quadrupole_coupling_size_MHz": 17.4, "highest_NQR_line_MHz": 2.89}, "O1": {"Vzz_1e21_V_per_m2": -11.1, "asymmetry": 0.87, "isotope": "17O", "quadrupole_coupling_size_MHz": 6.87, "highest_NQR_line_MHz": 1.85}, "O2": {"Vzz_1e21_V_per_m2": -9.87, "asymmetry": 0.71, "isotope": "17O", "quadrupole_coupling_size_MHz": 6.11, "highest_NQR_line_MHz": 1.7}}}, "ground_state": {"method": "r²SCAN+rVV10", "program": "our DFT code", "energy_above_hull_meV_per_atom": 61, "magnetic_order": "antiferromagnetic"}, "notes_on_the_results": {"notes": ["By Löwdin's projections, Cu's d orbitals hold 9.26 electrons, and dxy + dx²−y² − (dxz + dyz)/2 − dz² is −0.63, with z along the axis of Vzz. These counts move charge from anions to cations, so they compare only between sites with like neighbours, and to about 0.03 electron. A positive imbalance makes Vzz more positive, but uneven p orbitals, which aren't counted, often outweigh it.", "Where the asymmetry is near 1, Vzz's sign and axis say little.", "The remaining notes are on the crystal's structure and ground state.", "An estimate puts this formula's other structure higher. It rests on a stored DFT result in VASP's r²SCAN+rVV10, shifted by a fit to the scale of our DFT code's r²SCAN+rVV10. Only the shift depends on a structure that a learned potential relaxed."]}, "run_times": {"this_property": ["Our DFT code, r²SCAN+rVV10 single point with electric field gradients (20 atoms, 180 k-points, spin-polarised): 17 s on 16 vCPUs (Intel Xeon).", "Our DFT code, r²SCAN+rVV10 single point (20 atoms, 180 k-points, spin-polarised): 15 s on 16 vCPUs (AMD EPYC).", "Together these used 8.5 vCPU-minutes."]}}